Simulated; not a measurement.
{"material": "amorphous Sc₀.₆Tb₀.₄O₁.₅ on Si", "family": "amorphous insulators on silicon, germanium and other cubic channels", "design": {"channel": "Si", "host": "Sc", "guest": "Tb", "share": 0.4, "nitrogen": 0}, "what": "one periodic stack of amorphous Sc₀.₆Tb₀.₄O₁.₅ and Si(001), with two interfaces", "formula": "Sc28Tb18O85Si88", "method": "A stack is periodic, with two abrupt interfaces on Si(001), and has no native oxide, interlayer, hydrogen or fixed charge. The insulator has just enough extra anions to take the electrons of the faces' cut bonds. The insulator was melted and quenched between the faces by the learned potential PET-MAD, with every mass set to 25 u, under restraints that keep the channel whole, its back bonds free of anions, the anions apart and the film unpolarised. Then r²SCAN relaxed it for up to about eight steps at one k-point, with the channel's inner planes held, and lined up the two sides by the potentials at their atoms. The insulator's edges are medians over 6 cells of the glass alone, which PET-MAD quenched and r²SCAN relaxed. They are from PBE0 with 1/ε∞ of exact exchange, in one snapshot of PET-MAD's zero-point and 300 K vibrations. The channel's edges are HSE06's at r²SCAN's lattice, with the valence edge raised as spin–orbit coupling raises r²SCAN's. The code is our DFT code, but for the channel's lattice and spin–orbit shift and the glass's ε∞, which are VASP's.", "check_against_measurements": {"summary": "This method failed its check, against internal photoemission from one group on 12 channels and photoemission from seven groups on silicon. Between channels, a change in the insulator's conduction edge over the channel's valence edge was 0.68 eV off (root mean square), where 0.5 was allowed and predicting no change gives 0.70. A change of insulator was 0.69 eV off for electrons, against 0.64, and 0.87 for holes, against 0.92. Without silica, both were about twice as far off as predicting no change. Against internal photoemission, the conduction edges of insulators other than silica lay 0.5 eV too low on silicon, on average, and 0.5 eV too high on germanium. Barriers for holes were 0.7 eV too high on average, and Al₂O₃'s and HfO₂'s on silicon 0.9 to 2.3 eV too high. Nine of the alloy channels weren't compared, SiGe among them. The channel's gap, which the barrier for electrons subtracts, is unchecked, as are the density, the permittivity and the bonds.", "properties": {}}, "known_limit": "Where our DFT code holds a lanthanide's 4f shell in the core, it uses pslibrary's PAW files with an added f projector. That projector was set by agreement with VASP, so a repeat in VASP isn't wholly independent.", "caveats": ["The potential feels no long-range field, and it sets where the ions near the interface end up, and so the interface's dipole. Melting eight pairs again in r²SCAN moved their mean barriers by up to 0.7 eV, and the standard errors leave that out.", "A stack has a gap if r²SCAN gives it over 0.3 eV at its one k-point. The others are averaged in, and the mean is unsound if they are the majority.", "The learned potential treated Tb as Y. DFT has Tb with its 4f shell in the core, so the edges leave out any 4f levels.", "By our own rule, a cell is partly crystallised if its cations' strongest Bragg peak is over half a perfect crystal's. Glassy ones have 0.15 to 0.4 of it, and some lie between.", "The hybrid's gaps of these glasses can miss those of real films by about 2 eV either way. Silica's is 9.9 eV against a measured 8.9 (Afanas'ev and Stesmans, 2000)."], "against_photoemission": "This very pair wasn't compared. In the check's Sc₂O₃ on Si, the insulator's conduction edge over the channel's valence edge is 0.33 eV below one group's measured value, and the barrier for holes is 0.51 eV above what follows from that group's gap of the insulator. This design may miss by another amount.", "this_stack": {"electron_barrier_ev": 1.837, "hole_barrier_ev": 2.655, "r2scan_gap_at_one_k_point_ev": 1.271}, "mean_of_all_stacks": {"electron_barrier_ev": 1.682, "hole_barrier_ev": 2.811, "percent_with_a_gap": 90.0}, "partly_crystallised": false, "strongest_bragg_peak_of_the_cations": 0.259, "mean_atom_of_the_channel_faces": {"bonds_to_insulator_anions": 2.0, "bonds_to_insulator_cations": 0.0, "bonds_along_the_face": 0.0, "share_with_under_four_bonds": 0.0}, "largest_force_left_ev_angstrom": 0.029, "quench_ps": 13.8, "structure_from_learned_potential": {"lattice_angstrom": [[10.88, 0.0, 0.0], [0.0, 10.88, 0.0], [0.0, 0.0, 30.489]], "sites_fractional": [["Si", 0.9576, 0.9838, 0.4473], ["Si", 0.2521, 0.277, 0.4496], ["Si", 0.0282, 0.5191, 0.4418], ["Si", 0.2298, 0.7312, 0.4449], ["Si", 0.5293, 0.0293, 0.4488], ["Si", 0.7371, 0.2356, 0.4484], ["Si", 0.468, 0.483, 0.4494], ["Si", 0.7596, 0.7692, 0.4429], ["Si", 0.1284, 0.377, 0.3978], ["Si", 0.3708, 0.1291, 0.4081], ["Si", 0.1172, 0.8803, 0.4057], ["Si", 0.3734, 0.6261, 0.4012], ["Si", 0.6212, 0.3784, 0.4057], ["Si", 0.868, 0.1276, 0.4002], ["Si", 0.6246, 0.8849, 0.3999], ["Si", 0.8754, 0.6268, 0.402], ["Si", 0.9992, 0.2494, 0.3567], ["Si", 0.2493, 0.0018, 0.3606], ["Si", 0.0011, 0.7523, 0.3575], ["Si", 0.2535, 0.5018, 0.3549], ["Si", 0.4969, 0.25, 0.3596], ["Si", 0.7494, 0.0026, 0.3547], ["Si", 0.5008, 0.7523, 0.3575], ["Si", 0.7484, 0.4998, 0.3586], ["Si", 0.125, 0.125, 0.3122], ["Si", 0.375, 0.375, 0.3122], ["Si", 0.125, 0.625, 0.3122], ["Si", 0.375, 0.875, 0.3122], ["Si", 0.625, 0.125, 0.3122], ["Si", 0.875, 0.375, 0.3122], ["Si", 0.625, 0.625, 0.3122], ["Si", 0.875, 0.875, 0.3122], ["Si", 0.0, 0.0, 0.2676], ["Si", 0.25, 0.25, 0.2676], ["Si", 0.0, 0.5, 0.2676], ["Si", 0.25, 0.75, 0.2676], ["Si", 0.5, 0.0, 0.2676], ["Si", 0.75, 0.25, 0.2676], ["Si", 0.5, 0.5, 0.2676], ["Si", 0.75, 0.75, 0.2676], ["Si", 0.125, 0.375, 0.223], ["Si", 0.375, 0.125, 0.223], ["Si", 0.125, 0.875, 0.223], ["Si", 0.375, 0.625, 0.223], ["Si", 0.625, 0.375, 0.223], ["Si", 0.875, 0.125, 0.223], ["Si", 0.625, 0.875, 0.223], ["Si", 0.875, 0.625, 0.223], ["Si", 0.0, 0.25, 0.1784], ["Si", 0.25, 0.0, 0.1784], ["Si", 0.0, 0.75, 0.1784], ["Si", 0.25, 0.5, 0.1784], ["Si", 0.5, 0.25, 0.1784], ["Si", 0.75, 0.0, 0.1784], ["Si", 0.5, 0.75, 0.1784], ["Si", 0.75, 0.5, 0.1784], ["Si", 0.125, 0.125, 0.1338], ["Si", 0.375, 0.375, 0.1338], ["Si", 0.125, 0.625, 0.1338], ["Si", 0.375, 0.875, 0.1338], ["Si", 0.625, 0.125, 0.1338], ["Si", 0.875, 0.375, 0.1338], ["Si", 0.625, 0.625, 0.1338], ["Si", 0.875, 0.875, 0.1338], ["Si", 0.9995, 0.0005, 0.0878], ["Si", 0.2463, 0.2525, 0.0896], ["Si", 0.0012, 0.499, 0.0871], ["Si", 0.2499, 0.752, 0.0861], ["Si", 0.5042, 0.9962, 0.0897], ["Si", 0.7534, 0.2471, 0.0856], ["Si", 0.5013, 0.4998, 0.0886], ["Si", 0.7593, 0.7434, 0.0897], ["Si", 0.1205, 0.3709, 0.0412], ["Si", 0.3752, 0.1239, 0.0488], ["Si", 0.1231, 0.8801, 0.0408], ["Si", 0.3816, 0.627, 0.0419], ["Si", 0.6283, 0.379, 0.0421], ["Si", 0.8798, 0.1189, 0.0381], ["Si", 0.6364, 0.8706, 0.0474], ["Si", 0.8874, 0.6292, 0.0406], ["Si", 0.0208, 0.2265, 0.9912], ["Si", 0.2367, 0.0278, 0.0007], ["Si", 0.9984, 0.7682, 0.9901], ["Si", 0.2744, 0.4763, 0.0016], ["Si", 0.4822, 0.2578, 0.0034], ["Si", 0.775, 0.9626, 0.9967], ["Si", 0.532, 0.7377, 0.9995], ["Si", 0.7377, 0.5264, 0.9982], ["O", 0.4019, 0.756, 0.5751], ["Tb", 0.3027, 0.0944, 0.596], ["Sc", 0.9971, 0.2695, 0.5177], ["O", 0.629, 0.8618, 0.5614], ["Sc", 0.3077, 0.6257, 0.6164], ["Sc", 0.4922, 0.0125, 0.9346], ["O", 0.197, 0.5151, 0.6532], ["O", 0.0994, 0.0166, 0.7327], ["O", 0.207, 0.7692, 0.7254], ["Sc", 0.7144, 0.0241, 0.8502], ["Tb", 0.0449, 0.2, 0.8801], ["O", 0.2286, 0.0311, 0.6587], ["O", 0.6948, 0.9884, 0.9528], ["O", 0.6349, 0.132, 0.4647], ["O", 0.0437, 0.9972, 0.8998], ["O", 0.6575, 0.3938, 0.779], ["O", 0.8023, 0.0378, 0.6803], ["O", 0.6686, 0.6996, 0.4771], ["O", 0.6436, 0.6418, 0.9803], ["Sc", 0.2133, 0.644, 0.9045], ["Sc", 0.2384, 0.1487, 0.7131], ["O", 0.3537, 0.0738, 0.7657], ["Tb", 0.0128, 0.7015, 0.7545], ["Sc", 0.0229, 0.5731, 0.5437], ["O", 0.7198, 0.2023, 0.8658], ["O", 0.9317, 0.6009, 0.6077], ["O", 0.2056, 0.9648, 0.5562], ["O", 0.8118, 0.8567, 0.8604], ["Tb", 0.7667, 0.5041, 0.7342], ["O", 0.8989, 0.2843, 0.7506], ["Tb", 0.3729, 0.368, 0.9127], ["O", 0.3555, 0.5346, 0.8727], ["O", 0.9861, 0.3942, 0.568], ["O", 0.8809, 0.0789, 0.8171], ["Sc", 0.5264, 0.8301, 0.6214], ["O", 0.8982, 0.2813, 0.6413], ["Sc", 0.471, 0.8284, 0.8442], ["O", 0.6039, 0.6996, 0.8493], ["O", 0.9965, 0.4488, 0.4872], ["O", 0.9689, 0.2615, 0.9433], ["Sc", 0.5747, 0.0657, 0.5562], ["O", 0.9883, 0.064, 0.4912], ["O", 0.7129, 0.462, 0.6682], ["Tb", 0.5889, 0.116, 0.6663], ["Sc", 0.1406, 0.8793, 0.6776], ["O", 0.7707, 0.4489, 0.8555], ["O", 0.6858, 0.7282, 0.6345], ["Sc", 0.0567, 0.3767, 0.7355], ["O", 0.9726, 0.7835, 0.6845], ["O", 0.5069, 0.5254, 0.4994], ["O", 0.0808, 0.5153, 0.7806], ["O", 0.6837, 0.4866, 0.5803], ["O", 0.1828, 0.2626, 0.4968], ["O", 0.8914, 0.941, 0.5931], ["O", 0.8022, 0.2956, 0.4919], ["Tb", 0.3557, 0.3767, 0.5459], ["Tb", 0.7604, 0.8321, 0.6926], ["O", 0.5822, 0.9289, 0.8851], ["Sc", 0.0695, 0.2959, 0.6185], ["O", 0.5621, 0.413, 0.9037], ["O", 0.1746, 0.7587, 0.6266], ["O", 0.2968, 0.8046, 0.8727], ["O", 0.4621, 0.4668, 0.6948], ["Sc", 0.0254, 0.9737, 0.5495], ["Sc", 0.7341, 0.7668, 0.7984], ["O", 0.9679, 0.3313, 0.8356], ["O", 0.7929, 0.4646, 0.9553], ["O", 0.4458, 0.1976, 0.5499], ["Sc", 0.5187, 0.989, 0.7532], ["Tb", 0.4767, 0.3229, 0.7508], ["O", 0.5658, 0.9237, 0.6911], ["O", 0.4321, 0.3128, 0.8237], ["O", 0.2278, 0.2972, 0.7642], ["Sc", 0.2154, 0.7808, 0.5518], ["O", 0.5065, 0.1928, 0.9558], ["Sc", 0.2282, 0.9635, 0.8944], ["O", 0.3628, 0.378, 0.4636], ["Sc", 0.3257, 0.3776, 0.6578], ["Sc", 0.0477, 0.628, 0.6554], ["O", 0.4171, 0.8273, 0.7801], ["Sc", 0.3167, 0.1683, 0.8271], ["Tb", 0.6959, 0.79, 0.9167], ["O", 0.211, 0.5815, 0.557], ["O", 0.0179, 0.1549, 0.5759], ["Tb", 0.5541, 0.496, 0.838], ["O", 0.3088, 0.9791, 0.957], ["O", 0.8579, 0.8745, 0.4618], ["O", 0.3845, 0.0587, 0.8776], ["O", 0.1426, 0.2862, 0.6821], ["O", 0.8695, 0.8503, 0.9759], ["O", 0.848, 0.865, 0.7579], ["O", 0.1675, 0.0468, 0.833], ["Sc", 0.5718, 0.543, 0.6397], ["O", 0.4018, 0.2188, 0.6825], ["O", 0.6547, 0.6867, 0.7392], ["Tb", 0.2461, 0.4532, 0.8177], ["O", 0.2469, 0.512, 0.9512], ["O", 0.6909, 0.1422, 0.5998], ["O", 0.8525, 0.6202, 0.792], ["O", 0.4113, 0.5294, 0.7811], ["O", 0.1252, 0.6269, 0.4582], ["O", 0.4969, 0.9675, 0.4955], ["Tb", 0.5031, 0.7705, 0.5135], ["Sc", 0.7987, 0.2887, 0.8129], ["O", 0.422, 0.4704, 0.6063], ["O", 0.5953, 0.1516, 0.7378], ["Tb", 0.226, 0.9072, 0.7815], ["O", 0.448, 0.6882, 0.6573], ["O", 0.1026, 0.559, 0.8669], ["O", 0.0717, 0.8094, 0.8104], ["O", 0.9616, 0.5282, 0.7048], ["O", 0.0789, 0.7269, 0.9485], ["O", 0.5075, 0.813, 0.9543], ["O", 0.852, 0.6247, 0.5253], ["O", 0.3777, 0.3644, 0.9895], ["Tb", 0.8135, 0.7624, 0.5763], ["Sc", 0.9791, 0.9311, 0.8443], ["O", 0.6262, 0.9348, 0.8019], ["Tb", 0.436, 0.6655, 0.7313], ["Sc", 0.9517, 0.5136, 0.8368], ["Sc", 0.8568, 0.1071, 0.6204], ["O", 0.4823, 0.0126, 0.6108], ["O", 0.3011, 0.7731, 0.4891], ["Tb", 0.907, 0.0717, 0.7437], ["Tb", 0.7197, 0.4958, 0.5114], ["Sc", 0.7275, 0.3526, 0.9086], ["O", 0.2239, 0.2859, 0.8707], ["Sc", 0.8283, 0.4411, 0.6179], ["O", 0.1408, 0.1341, 0.9822], ["O", 0.0344, 0.7823, 0.5423], ["O", 0.2496, 0.2912, 0.5991]]}, "structure_after_r2scan": {"lattice_angstrom": [[10.88, 0.0, 0.0], [0.0, 10.88, 0.0], [0.0, 0.0, 30.489]], "sites_fractional": [["Si", 0.9558, 0.9837, 0.4469], ["Si", 0.2512, 0.2758, 0.4496], ["Si", 0.0261, 0.5158, 0.4419], ["Si", 0.225, 0.728, 0.4452], ["Si", 0.5264, 0.0273, 0.4488], ["Si", 0.7336, 0.2323, 0.4486], ["Si", 0.4645, 0.4828, 0.4492], ["Si", 0.7602, 0.7693, 0.4438], ["Si", 0.1268, 0.3755, 0.3978], ["Si", 0.3691, 0.1277, 0.4084], ["Si", 0.1155, 0.8794, 0.4061], ["Si", 0.3704, 0.6259, 0.4012], ["Si", 0.6193, 0.3779, 0.4062], ["Si", 0.8656, 0.1268, 0.4], ["Si", 0.6235, 0.8831, 0.4006], ["Si", 0.8743, 0.626, 0.4027], ["Si", 0.998, 0.2482, 0.3565], ["Si", 0.2482, 0.0004, 0.3603], ["Si", 0.0002, 0.7512, 0.3577], ["Si", 0.2522, 0.5002, 0.3548], ["Si", 0.4957, 0.2489, 0.3596], ["Si", 0.7477, 0.0007, 0.3547], ["Si", 0.5, 0.7513, 0.3575], ["Si", 0.7478, 0.4994, 0.3588], ["Si", 0.125, 0.125, 0.3122], ["Si", 0.375, 0.375, 0.3122], ["Si", 0.125, 0.625, 0.3122], ["Si", 0.375, 0.875, 0.3122], ["Si", 0.625, 0.125, 0.3122], ["Si", 0.875, 0.375, 0.3122], ["Si", 0.625, 0.625, 0.3122], ["Si", 0.875, 0.875, 0.3122], ["Si", 0.0, 0.0, 0.2676], ["Si", 0.25, 0.25, 0.2676], ["Si", 0.0, 0.5, 0.2676], ["Si", 0.25, 0.75, 0.2676], ["Si", 0.5, 0.0, 0.2676], ["Si", 0.75, 0.25, 0.2676], ["Si", 0.5, 0.5, 0.2676], ["Si", 0.75, 0.75, 0.2676], ["Si", 0.125, 0.375, 0.223], ["Si", 0.375, 0.125, 0.223], ["Si", 0.125, 0.875, 0.223], ["Si", 0.375, 0.625, 0.223], ["Si", 0.625, 0.375, 0.223], ["Si", 0.875, 0.125, 0.223], ["Si", 0.625, 0.875, 0.223], ["Si", 0.875, 0.625, 0.223], ["Si", 0.0, 0.25, 0.1784], ["Si", 0.25, 0.0, 0.1784], ["Si", 0.0, 0.75, 0.1784], ["Si", 0.25, 0.5, 0.1784], ["Si", 0.5, 0.25, 0.1784], ["Si", 0.75, 0.0, 0.1784], ["Si", 0.5, 0.75, 0.1784], ["Si", 0.75, 0.5, 0.1784], ["Si", 0.125, 0.125, 0.1338], ["Si", 0.375, 0.375, 0.1338], ["Si", 0.125, 0.625, 0.1338], ["Si", 0.375, 0.875, 0.1338], ["Si", 0.625, 0.125, 0.1338], ["Si", 0.875, 0.375, 0.1338], ["Si", 0.625, 0.625, 0.1338], ["Si", 0.875, 0.875, 0.1338], ["Si", 0.9998, 0.9998, 0.0883], ["Si", 0.2465, 0.2519, 0.09], ["Si", 0.0013, 0.4987, 0.0877], ["Si", 0.2504, 0.7513, 0.0868], ["Si", 0.5046, 0.9955, 0.0903], ["Si", 0.7535, 0.2467, 0.0862], ["Si", 0.5019, 0.4988, 0.0888], ["Si", 0.7595, 0.7432, 0.0901], ["Si", 0.1205, 0.3708, 0.0419], ["Si", 0.3751, 0.1217, 0.0496], ["Si", 0.1239, 0.8789, 0.0418], ["Si", 0.3807, 0.6263, 0.0425], ["Si", 0.6292, 0.3773, 0.0424], ["Si", 0.8782, 0.1178, 0.039], ["Si", 0.6356, 0.8703, 0.0482], ["Si", 0.8875, 0.6285, 0.0413], ["Si", 0.0203, 0.2258, 0.9938], ["Si", 0.2354, 0.0274, 0.0018], ["Si", 0.9989, 0.7676, 0.9917], ["Si", 0.2753, 0.474, 0.0028], ["Si", 0.4823, 0.2553, 0.0047], ["Si", 0.7743, 0.9602, 0.9977], ["Si", 0.5317, 0.7372, 0.0011], ["Si", 0.7377, 0.5266, 0.9995], ["O", 0.3972, 0.7512, 0.5753], ["Tb", 0.295, 0.0908, 0.5941], ["Sc", 0.9957, 0.2627, 0.5166], ["O", 0.6228, 0.857, 0.5614], ["Sc", 0.3067, 0.6226, 0.6174], ["Sc", 0.4901, 0.0087, 0.9358], ["O", 0.2005, 0.5171, 0.6577], ["O", 0.0945, 0.0161, 0.7328], ["O", 0.2014, 0.7702, 0.7251], ["Sc", 0.7119, 0.0217, 0.8503], ["Tb", 0.0443, 0.1988, 0.8828], ["O", 0.2219, 0.0312, 0.6583], ["O", 0.6933, 0.9855, 0.9538], ["O", 0.6318, 0.1291, 0.4657], ["O", 0.0403, 0.993, 0.9003], ["O", 0.6561, 0.3854, 0.7806], ["O", 0.7979, 0.0326, 0.6789], ["O", 0.6729, 0.7006, 0.4796], ["O", 0.6426, 0.6413, 0.9823], ["Sc", 0.2155, 0.6394, 0.9052], ["Sc", 0.2345, 0.147, 0.7129], ["O", 0.3523, 0.0728, 0.7662], ["Tb", 0.0094, 0.7003, 0.7541], ["Sc", 0.0208, 0.5636, 0.5435], ["O", 0.7256, 0.1987, 0.8686], ["O", 0.9294, 0.5919, 0.6075], ["O", 0.199, 0.9559, 0.5561], ["O", 0.8103, 0.8589, 0.8604], ["Tb", 0.7685, 0.4917, 0.7343], ["O", 0.8954, 0.2915, 0.7508], ["Tb", 0.3751, 0.3634, 0.9136], ["O", 0.357, 0.5319, 0.8741], ["O", 0.9835, 0.3847, 0.568], ["O", 0.8744, 0.0793, 0.8153], ["Sc", 0.5224, 0.8259, 0.6203], ["O", 0.893, 0.2728, 0.641], ["Sc", 0.4705, 0.826, 0.8442], ["O", 0.6039, 0.6979, 0.8505], ["O", 0.9963, 0.4409, 0.4867], ["O", 0.9666, 0.2616, 0.9461], ["Sc", 0.5673, 0.0614, 0.5551], ["O", 0.9874, 0.0631, 0.4913], ["O", 0.7149, 0.4596, 0.6671], ["Tb", 0.5822, 0.1123, 0.6653], ["Sc", 0.1357, 0.8773, 0.6766], ["O", 0.7736, 0.4445, 0.856], ["O", 0.6818, 0.7213, 0.6336], ["Sc", 0.0582, 0.378, 0.7353], ["O", 0.9695, 0.7804, 0.6837], ["O", 0.5036, 0.528, 0.4989], ["O", 0.0792, 0.514, 0.7816], ["O", 0.6802, 0.4845, 0.579], ["O", 0.1828, 0.2584, 0.4971], ["O", 0.8846, 0.9336, 0.592], ["O", 0.8001, 0.2895, 0.4924], ["Tb", 0.3494, 0.3773, 0.546], ["Tb", 0.7581, 0.8277, 0.6914], ["O", 0.5801, 0.9271, 0.8859], ["Sc", 0.0646, 0.2854, 0.6182], ["O", 0.5655, 0.4093, 0.9048], ["O", 0.1719, 0.7547, 0.6266], ["O", 0.2973, 0.801, 0.8735], ["O", 0.4651, 0.4613, 0.6955], ["Sc", 0.0196, 0.965, 0.5486], ["Sc", 0.7324, 0.763, 0.7978], ["O", 0.9707, 0.3275, 0.8364], ["O", 0.7931, 0.4691, 0.9558], ["O", 0.4402, 0.1949, 0.5505], ["Sc", 0.516, 0.9844, 0.7529], ["Tb", 0.4738, 0.3166, 0.7516], ["O", 0.562, 0.9195, 0.6905], ["O", 0.4305, 0.308, 0.8259], ["O", 0.2276, 0.2965, 0.7637], ["Sc", 0.2109, 0.7733, 0.5521], ["O", 0.5042, 0.1893, 0.9572], ["Sc", 0.2248, 0.9577, 0.895], ["O", 0.3603, 0.3778, 0.4642], ["Sc", 0.3236, 0.3752, 0.6583], ["Sc", 0.0459, 0.6247, 0.655], ["O", 0.4143, 0.8231, 0.7802], ["Sc", 0.3153, 0.1629, 0.8285], ["Tb", 0.6946, 0.7881, 0.9171], ["O", 0.2088, 0.5724, 0.5587], ["O", 0.0173, 0.1447, 0.5765], ["Tb", 0.5562, 0.4916, 0.8386], ["O", 0.3054, 0.9785, 0.9576], ["O", 0.8575, 0.875, 0.4637], ["O", 0.3812, 0.0531, 0.878], ["O", 0.1381, 0.2836, 0.6822], ["O", 0.8702, 0.8493, 0.9777], ["O", 0.8446, 0.863, 0.7576], ["O", 0.1635, 0.0448, 0.8338], ["Sc", 0.5723, 0.5396, 0.639], ["O", 0.3983, 0.2151, 0.6835], ["O", 0.6526, 0.6824, 0.7399], ["Tb", 0.2459, 0.4489, 0.8188], ["O", 0.2478, 0.5078, 0.9521], ["O", 0.6846, 0.1366, 0.5987], ["O", 0.8499, 0.617, 0.7925], ["O", 0.4119, 0.5232, 0.7821], ["O", 0.1226, 0.6229, 0.4598], ["O", 0.4914, 0.9646, 0.4954], ["Tb", 0.4983, 0.7653, 0.5124], ["Sc", 0.8006, 0.2842, 0.8145], ["O", 0.4194, 0.4665, 0.6073], ["O", 0.5955, 0.145, 0.7379], ["Tb", 0.2235, 0.9048, 0.781], ["O", 0.4475, 0.6835, 0.6572], ["O", 0.103, 0.5548, 0.868], ["O", 0.0684, 0.8078, 0.811], ["O", 0.9633, 0.527, 0.7055], ["O", 0.0804, 0.7264, 0.9503], ["O", 0.505, 0.8119, 0.9558], ["O", 0.8527, 0.6131, 0.5246], ["O", 0.378, 0.362, 0.9913], ["Tb", 0.8078, 0.7533, 0.5747], ["Sc", 0.9775, 0.9335, 0.8433], ["O", 0.6201, 0.9309, 0.8029], ["Tb", 0.4383, 0.6595, 0.7313], ["Sc", 0.9538, 0.5106, 0.8365], ["Sc", 0.8505, 0.1, 0.6188], ["O", 0.4749, 0.008, 0.6103], ["O", 0.2954, 0.7689, 0.4898], ["Tb", 0.9015, 0.0744, 0.7418], ["Tb", 0.7154, 0.4894, 0.5091], ["Sc", 0.7317, 0.3515, 0.91], ["O", 0.2237, 0.2817, 0.872], ["Sc", 0.8253, 0.4332, 0.6158], ["O", 0.1399, 0.134, 0.9835], ["O", 0.0296, 0.773, 0.5433], ["O", 0.2453, 0.2902, 0.5999]]}, "definitions": "The barrier for holes is the channel's valence edge less the insulator's, and that for electrons is the insulator's conduction edge less the channel's. By our own rule, the glass's valence edge passes over one filled level for every 20 anions, which in oxides usually puts it 0.2 to 0.7 eV under the highest, and with nitrogen can put it further. Its conduction edge passes over up to as many empty levels that are spread over fewer than ten atoms.", "run_times": ["r²SCAN and HSE06 on the channel's crystal in our DFT code (8 atoms): 26 s on 16 vCPUs (Intel Xeon).", "melt, quench and vibrations of the glass with PET-MAD, 6 runs (100 atoms): 1,749 to 2,711 s each on 4 vCPUs (AMD EPYC).", "r²SCAN relaxation of the glass in our DFT code, 6 runs (100 atoms): 180 to 730 s each on 16 vCPUs (AMD EPYC, Intel Xeon).", "levels of the glass in our DFT code, once with HSE06 and twice with dielectric-dependent PBE0, 6 runs (100 atoms): 211 to 545 s each on 16 vCPUs (AMD EPYC, Intel Xeon).", "melt and quench of the insulator on the channel with PET-MAD, 10 runs (219 atoms): 532 to 1,207 s each on 16 vCPUs (AMD EPYC, Intel Xeon).", "r²SCAN relaxation of the stack in our DFT code, 10 runs (219 atoms): 108 to 505 s each on 16 vCPUs (AMD EPYC, Intel Xeon)."]}